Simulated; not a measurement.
{"formula": "Gd4C2Br3", "space_group": "Pnma", "property": "band gap", "method": {"name": "HSE06, without phonons or spin–orbit coupling", "program": "dft", "known_error": "In our tests HSE06 left no gap in two magnets that are measured to have one of about 1 eV or more."}, "notes": ["The calculation keeps the crystal's symmetry, so it could miss a gap that needs orbitals or charges to order, or atoms to pair.", "The remaining notes are on the crystal's structure and ground state.", "Without a U, r²SCAN can turn an insulating oxide or halide with moments into a metal.", "r²SCAN can choose the wrong magnetic order in a metal."], "caution": "The crystal's structure or ground state is in some doubt; see the notes after the results.", "values": {"band_gap_eV": 0.0}, "structure": {"cell": {"a": 10.9, "b": 3.737, "c": 20.598}, "sites": [["Gd", "4c", 0.1045, 0.25, 0.1704], ["Gd", "4c", 0.1291, 0.25, 0.7559], ["Gd", "4c", 0.1313, 0.25, 0.9206], ["Gd", "4c", 0.1363, 0.25, 0.3313], ["C", "4c", 0.3713, 0.25, 0.3447], ["C", "4c", 0.3807, 0.25, 0.749], ["Br", "4c", 0.3687, 0.25, 0.142], ["Br", "4c", 0.3699, 0.25, 0.5458], ["Br", "4c", 0.3848, 0.25, 0.9452]], "relaxed_in": "r²SCAN", "starting_structure": "a measured one from the Crystallography Open Database"}, "ground_state": {"method": "r²SCAN", "program": "dft", "energy_above_hull_meV_per_atom": 0, "band_gap_eV": 0.0, "magnetic_order": "antiferromagnetic", "kind_of_order_is_decided_in_this_method": false}, "notes_on_the_results": {"notes": ["The remaining notes are on the crystal's structure and ground state.", "The magnetic order is undecided, since the lowest states are too close to rank with confidence."]}, "run_times": {"this_property": ["HSE06 single point with band energies, 2 runs (36 atoms, 10 k-points, bands at 10 k-points, spin-polarised): 5.9 to 6.4 min each on 32 vCPUs (AMD EPYC).", "PBEsol+U single point, 2 runs (36 atoms, 6 k-points, spin-polarised): 40 to 51 s each on 4 vCPUs.", "PBEsol+U search for the lowest filling of the orbitals (36 atoms, 6 k-points, spin-polarised, light settings): 2.4 min on 4 vCPUs (AMD EPYC).", "Together these used 6.8 vCPU-hours."]}}